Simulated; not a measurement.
{"step": "CHCHCCHO* + O* → CHCHCCO* + OH*", "face": "Ru(10-15)", "about": "Part of a network of reactions for the thermal atomic layer deposition of Ru on itself. The slab was cut from the crystal at rev-vdW-DF2's lattice (a = 2.711, c = 4.276 Å), and is 7.2 Å thick, with its lowest 50% of atoms held. It has narrow (0001) terraces, between steps of both close-packed sorts. In rev-vdW-DF2's tests of this slab with Cl, CO and an adatom, a finer k-mesh than the energies' moved an energy of adsorption by up to 0.01 eV (0.6%), a wider cell (where the site was the same) by 0.01 eV (0.6%), and more held layers by 0.13 eV (7.0%), where the percentages are of those energies' mean size.", "method": "Plane-wave PAW DFT in our DFT code. rev-vdW-DF2 made the structures and vibrations, from starts that learned potentials proposed, and r²SCAN+rVV10, optB88-vdW and RPBE are single points on those structures. optB88-vdW is close kin to rev-vdW-DF2, so their agreement shows little, and RPBE has no dispersion, so it binds large fragments too weakly. A star marks what is adsorbed. Each fragment is alone in its cell on a clean face, where a film that grows is crowded and rough. Energies are electronic, with no zero-point energy unless they say so. The slab is Ru80, with its lowest 40 atoms held, in a cell of 1.35 nm² by 22.5 Å, with a dipole correction. Its k-mesh is 2×2 shifted for structures and 3×3 for energies, which are extrapolated from a Gaussian smearing of 0.2 eV. Each energy had a search for lower electronic states. rev-vdW-DF2's also tested for a magnet, and the other methods have spin only where it found one. Wavenumbers are with the slab held still, so by the reduced mass the stretch of a bond to one of its atoms is too low, by up to about half where that atom is much the lighter. Reactants and products are each at their lowest found, and apart, from runs that aren't among those timed here. Atoms count as bonded within 1.22 times the sum of their covalent radii plus 0.1 Å, and hollows of different stacking aren't told apart.", "search": "The learned potential PET-MAD began 18 scans and 40 guesses with the bonds half made, and refined the lowest, which it also tried at 24 other places. Another learned potential climbed from 32 copies of the lowest tops. DFT tried 3 of the lowest paths, and a lower one may exist. Moves between sites and conformers are taken to be faster than the step. One calculator jumped between all these structures, which is the likely cause of any warning on its trajectory's energy.", "known_errors": ["Against 15 barriers of small molecules on Ru, Rh, Ir and NiAl, derived from measurements (three are those of functionals that match molecular beams, one of them RPBE), the mean absolute error was 0.41 eV (46% of the mean size) in rev-vdW-DF2, 0.50 (55%) in r²SCAN+rVV10, 0.35 (39%) in optB88-vdW and 0.16 (18%) in RPBE. On average rev-vdW-DF2 put the 7 from the gas 0.56 eV (77%) too low, the 5 splittings on the surface 0.29 eV (31%) too low and the 3 recombinations 0.28 eV (22%) too high. In rev-vdW-DF2, 29 differences between them of over 0.2 eV (0.87 on average) were 58% off, and 86% had the right sign. So rev-vdW-DF2 missed our pass mark (0.2 eV and 25%, with differences under 50% off and 85% right in sign). RPBE met it. Trends between faces are barely tested. No measured case had a halogen, a precursor or a large ligand, or was on Mo or a silicide.", "A random 162 steps were searched again on PET-MAD alone, about three times as hard and from another seed. In rev-vdW-DF2 its top was over 0.1 eV lower (about 14% of a typical barrier) in 24, and that much higher in 11. Only 10 of the lower ones were converged saddles that lead to the products, and those were at most 0.5 eV lower.", "As a test of the program alone, VASP made r²SCAN+rVV10 single points on the same structures for 1099 steps of smaller fragments without spin. Its barriers differed from our DFT code's by a mean 0.004 eV (0.6% of their mean size), and by at most 0.03."], "outcome": "The top is a saddle that was converged on DFT's forces, with a negative curvature along its mode. DFT relaxations from its two sides gave the structures before and after it. Those could stop at 0.05 eV/Å, so either may be a shelf and no true minimum.", "top_above_the_reactants_eV": {"rev-vdW-DF2": 1.85, "r²SCAN+rVV10": 1.96, "optB88-vdW": 1.97, "RPBE": 1.93, "range": "0.12 eV, 6% of their mean size (0.12 eV without RPBE)"}, "reaction_energy_eV": {"rev-vdW-DF2": 0.3, "r²SCAN+rVV10": 0.32, "optB88-vdW": 0.39, "RPBE": 0.24, "range": "0.15 eV, 48% of their mean size (0.09 eV without RPBE)", "signs": "agree"}, "rates": {"about": "By transition-state theory, at kT/h over the highest in free energy of the top and the two sides, with no tunnelling, diffusion or count of equivalent paths. Where two fragments meet, a constant is per site, and is to be multiplied by both coverages. The adsorbate's atoms vibrate harmonically on a rigid slab, with imaginary modes and those under 50 cm⁻¹ raised to that, which understates the entropy of what is loosely bound.", "°C": [200, 300, 400], "forward": {"rev-vdW-DF2_zero_point_change_to_the_top_eV": -0.2, "rev-vdW-DF2_prefactor_over_the_top_at_300_°C_per_s": "9.6e+12", "log10_rate_constant_per_s": {"rev-vdW-DF2": [-4.7, -1.5, 0.7], "r²SCAN+rVV10": [-5.9, -2.5, -0.1], "optB88-vdW": [-6.0, -2.6, -0.2], "RPBE": [-5.5, -2.2, 0.1], "range": [1.3, 1.1, 0.9], "range_without_RPBE": [1.3, 1.1, 0.9]}}, "backward": {"rev-vdW-DF2_zero_point_change_to_the_top_eV": -0.16, "rev-vdW-DF2_prefactor_over_the_top_at_300_°C_per_s": "3.4e+12", "log10_rate_constant_per_s": {"rev-vdW-DF2": [-2.3, 0.3, 2.1], "r²SCAN+rVV10": [-3.3, -0.6, 1.4], "optB88-vdW": [-2.7, 0.0, 1.9], "RPBE": [-3.8, -0.9, 1.1], "range": [1.5, 1.2, 1.0], "range_without_RPBE": [1.0, 0.9, 0.7]}}}, "in_rev-vdW-DF2": {"apart": {"CHCHCCHO*": "C to 2 Ru (×2); C to 1 Ru; O to 2 Ru", "O*": "O to 2 Ru", "CHCHCCO*": "C to 2 Ru (×3); C to 1 Ru; O to 2 Ru", "OH*": "O to 2 Ru"}, "along_the_path": {"before": {"eV_against_the_top_on_the_structures_mesh": -1.17, "parting_C6–H7_Å": 1.1, "forming_H7–O9_Å": 2.69, "bonded": "C to 2 Ru (×2); C to 1 Ru (×2); O to 2 Ru (×2)"}, "top": {"eV_against_the_top_on_the_structures_mesh": 0.0, "parting_C6–H7_Å": 1.46, "forming_H7–O9_Å": 1.32, "bonded": "C to 3 Ru (×2); C to 1 Ru; C to 2 Ru; H to 1 Ru; O to 2 Ru (×2)"}, "after": {"eV_against_the_top_on_the_structures_mesh": -1.21, "parting_C6–H7_Å": 2.99, "forming_H7–O9_Å": 0.97, "bonded": "C to 2 Ru (×2); C to 1 Ru; C to 3 Ru; O to 2 Ru (×2)"}}, "at_the_top": {"bonds_to_the_slab_Å": {"C1–Ru(s)": [2.05, 2.22, 2.5], "C3–Ru(s)": [2.25], "C5–Ru(s)": [2.07, 2.38, 2.44], "C6–Ru(s)": [2.19, 2.23], "H7–Ru(s)": [1.93], "O8–Ru(s)": [2.08, 2.24], "O9–Ru(s)": [1.94, 2.16]}, "own_bonds_Å": {"C1–H2": 1.12, "C1–C3": 1.44, "C3–H4": 1.1, "C3–C5": 1.44, "C5–C6": 1.46, "C6–O8": 1.39}, "bader_charge_e": -1.95, "bader_charges_e": {"C1": -0.35, "H2": 0.02, "C3": -0.08, "H4": 0.07, "C5": -0.27, "C6": 0.17, "H7": 0.36, "O8": -0.97, "O9": -0.91}, "work_function_eV": {"clean": 4.87, "with_it": 4.94}, "d_band_centre_of_the_bonded_atoms_when_clean_eV": -1.42, "largest_move_of_a_slab_atom_Å": 0.11, "wavenumbers_cm-1": "1684i 163 202 218 238 268 314 363 399 417 444 497 525 534 649 704 877 885 941 1048 1085 1167 1208 1329 1367 2800 3002", "structure_Å": "C1 0.00 0.00 1.30; H2 -0.28 -0.80 2.03; C3 1.38 0.40 1.37; H4 2.07 -0.12 2.04; C5 1.84 1.53 0.62; C6 3.19 2.08 0.58; H7 4.03 1.11 1.28; O8 3.22 3.47 0.66; O9 4.88 0.11 1.39; Ru(s) 0.90 -0.28 -0.71; Ru(s) -1.37 0.85 0.03; Ru(s) -1.10 -1.85 0.01; Ru(s) 2.96 1.37 -1.47; Ru(s) 0.56 2.46 -0.73; Ru(s) 5.26 1.62 -0.11; Ru(s) 2.64 4.06 -1.43; Ru(s) 4.96 4.29 -0.15; Ru(s) 5.49 -1.04 -0.05"}}, "run_times": ["a search for a fragment's poses with the learned potential PET-MAD (88 atoms): 1,139 s on 16 vCPUs (Intel Xeon).", "a search for a step's saddles with the learned potential PET-MAD (89 atoms): 2,356 s on 16 vCPUs (AMD EPYC).", "rev-vdW-DF2 search for a saddle and its ends in our DFT code, with the learned potential PET-MAD choosing the steps, 2 runs (89 atoms): 549 to 904 s each on 16 vCPUs (AMD EPYC).", "rev-vdW-DF2 relaxation of a slab in our DFT code (80 atoms): 45 s on 16 vCPUs (AMD EPYC).", "rev-vdW-DF2 single point on a slab in our DFT code, with a search for lower electronic states, 3 runs (80 to 89 atoms): 29 to 630 s each on 16 vCPUs (AMD EPYC).", "r²SCAN+rVV10 single point on a slab in our DFT code, with a search for lower electronic states, 2 runs (80 to 89 atoms): 156 to 295 s each on 16 vCPUs (AMD EPYC).", "optB88-vdW single point on a slab in our DFT code, with a search for lower electronic states, 2 runs (80 to 89 atoms): 54 to 143 s each on 16 vCPUs (AMD EPYC, Intel Xeon).", "RPBE single point on a slab in our DFT code, with a search for lower electronic states, 2 runs (80 to 89 atoms): 37 to 162 s each on 16 vCPUs (AMD EPYC, Intel Xeon).", "searches for saddles and their ends with a learned potential, and not DFT (89 atoms): 22 s on one shared H100.", "rev-vdW-DF2 force constants of an adsorbate by finite differences in our DFT code, 2 runs (89 atoms): 521 to 598 s each on 16 vCPUs (AMD EPYC)."]}